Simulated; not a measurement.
{"formula": "HgZn3S4", "space_group": "P-43m", "property": "infrared spectrum", "method": {"name": "r²SCAN, from the harmonic vibrations at Γ and the Born charges", "program": "dft", "known_error": "In our tests of r²SCAN on 200 measured infrared and Raman lines of 41 crystals, half of the frequencies were within 1.6% and nine in ten within 7%, soft ones worst, but no intensity was compared with a measurement."}, "notes": ["By symmetry, the optical modes are A1 + E, seen in Raman spectra alone; 4T2, seen in both Raman and infrared spectra; and 2T1, seen in neither.", "Only a few kinds of bond are examined in naming a mode's motion, so it may also stretch others.", "The lines are at their harmonic, transverse frequencies. Stability away from Γ wasn't calculated. Intensities are areas, averaged over directions and for a mole of the formula as it's written. A relative one has the largest as 100, and is null where symmetry forbids the line. Only the main shares of the kinetic energy are given.", "The values leave out spin–orbit coupling.", "The remaining notes are on the crystal's structure and ground state.", "The gap in r²SCAN is typically 20 to 30% too narrow, by our tests."], "values": {"infrared_active_lines": 4, "strongest_line_cm-1": 246, "its_intensity_km_per_mol": 2159, "total_intensity_km_per_mol": 2367, "highest_polar_longitudinal_frequency_cm-1": 322, "lines": [{"frequency_cm-1": 48, "symmetry": "T2", "relative_intensity": 0, "raman_active": true, "kinetic_energy": "Hg 49%, Zn 36%"}, {"frequency_cm-1": 90, "symmetry": "T1", "relative_intensity": null, "raman_active": false, "kinetic_energy": "Zn 86%"}, {"frequency_cm-1": 186, "symmetry": "T2", "relative_intensity": 2, "raman_active": true, "kinetic_energy": "Zn 84%"}, {"frequency_cm-1": 246, "symmetry": "T2", "relative_intensity": 100, "raman_active": true, "kinetic_energy": "S 70%, Zn 28%", "motion": "stretches Zn–S"}, {"frequency_cm-1": 289, "symmetry": "T1", "relative_intensity": null, "raman_active": false, "kinetic_energy": "S 86%", "motion": "stretches Zn–S"}, {"frequency_cm-1": 298, "symmetry": "T2", "relative_intensity": 7, "raman_active": true, "kinetic_energy": "S 84%", "motion": "stretches Zn–S"}, {"frequency_cm-1": 309, "symmetry": "E", "relative_intensity": null, "raman_active": true, "kinetic_energy": "S 100%", "motion": "stretches Zn–S"}, {"frequency_cm-1": 318, "symmetry": "A1", "relative_intensity": null, "raman_active": true, "kinetic_energy": "S 100%"}]}, "structure": {"cell": {"a": 5.52}, "sites": [["Hg", "1a", 0, 0, 0], ["Zn", "3c", 0, 0.5, 0.5], ["S", "4e", 0.2644, 0.2644, 0.2644]], "relaxed_in": "r²SCAN", "starting_structure": "a calculated one from the Alexandria database"}, "ground_state": {"method": "r²SCAN", "program": "dft", "energy_above_hull_meV_per_atom": 25, "magnetic_order": "none"}, "notes_on_the_results": {"notes": ["The Born charges, as means over directions and each element's atoms, are 2.45 for Hg, 2.07 for Zn and −2.16 for S. A flat surface's strongest phonon polariton, at which the permittivity is −1, lies at 315 cm⁻¹, and most of its motion is that of lines of higher frequency than the one at 246 cm⁻¹."]}, "run_times": {"this_property": ["r²SCAN DFPT Γ-point phonons, permittivity and Born charges with their ground state (8 atoms, 5×5×5 k-mesh, further k-points of its own for the field's response): 23 s on 16 vCPUs (AMD EPYC)."]}}